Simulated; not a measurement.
{"formula": "HfTiAu6", "space_group": "Pmm2", "property": "magnetic ordering temperature, exchange couplings and magnons", "method": {"name": "r²SCAN linear response, with a classical Monte Carlo", "program": "The DFT code and UppASD 6.0.2"}, "notes": ["The spins are turned slightly, with all the electrons free to relax, and the energy is mapped on E = −Σ J e·e over pairs of unit vectors, so a positive J favours parallel spins.", "The Curie–Weiss temperature is much rougher than an ordering temperature, and can have the wrong sign where couplings compete.", "A coupling's neighbours are the number of such pairs that an atom of its first site has, on average.", "The values leave out spin–orbit coupling."], "caution": "Some of these results are doubtful; see the notes after them.", "values": {"curie_temperature_K": 32, "mean_field_temperature_K": 46, "curie_weiss_temperature_K": 46, "model_keeps_the_order": true, "magnon_bandwidth_meV": 140, "mean_spins_with_what_they_induce_μB": {"Ti": 0.38}, "chief_couplings": [{"pair": "Ti–Ti", "distance_Å": 4.77, "neighbours": 2, "J_meV": -0.55}, {"pair": "Ti–Ti", "distance_Å": 4.88, "neighbours": 2, "J_meV": -0.39}, {"pair": "Ti–Ti", "distance_Å": 5.99, "neighbours": 2, "J_meV": 3.86}, {"pair": "Ti–Ti", "distance_Å": 6.83, "neighbours": 4, "J_meV": -0.17}, {"pair": "Ti–Ti", "distance_Å": 7.73, "neighbours": 4, "J_meV": 0.58}, {"pair": "Ti–Ti", "distance_Å": 9.08, "neighbours": 8, "J_meV": 0.23}, {"pair": "Ti–Ti", "distance_Å": 11.98, "neighbours": 2, "J_meV": 0.24}]}, "structure": {"cell": {"a": 4.773, "b": 5.991, "c": 4.884}, "sites": [["Hf", "1a", 0, 0, 0], ["Ti", "1d", 0.5, 0.5, 0.3224], ["Au", "1b", 0, 0.5, 0.0117], ["Au", "1c", 0.5, 0, 0.3212], ["Au", "2g", 0, 0.2553, 0.4982], ["Au", "2h", 0.5, 0.2549, 0.828]], "relaxed_in": "r²SCAN", "starting_structure": "a calculated one from the Open Quantum Materials Database"}, "ground_state": {"method": "r²SCAN", "program": "dft", "energy_above_hull_meV_per_atom": 26, "magnetic_order": "ferromagnetic", "kind_of_order_is_decided_in_this_method": false}, "notes_on_the_results": {"notes": ["In this calculation it is a metal.", "All of one atom's couplings add up to: Ti +11.9 meV. The model fades them out between 12 and 24 Å, and each sum is of the faded ones, though the chief couplings are given whole.", "In the model this order is stable against every small turn, so no spiral, canting or other order lies lower.", "Moments this small change their size as they turn, which the model leaves out, so the temperatures may be wrong by a factor of two or more.", "The magnons are from linear spin-wave theory without anisotropy, and the stiffness D of ħω = Dq² is 535 meV Å², the geometric mean of three principal values that run from 260 to 1800. That is an exchange stiffness A of 0.58 pJ/m. But the long waves depend too much on distant couplings for that to be given as a value. The higher magnons would be broadened by the electrons' spin flips. The model holds these small moments at a fixed size, so its magnons may be far off.", "The response is on a k-mesh of 864 points, with a smearing of 0.1 eV.", "A metal's distant couplings converge slowly. In our test on 142 metals of up to 16 atoms, by the force theorem, a k-mesh 1.5 times as fine, with the couplings faded out by 36 Å, changed the mean-field temperature by a median 1%. It changed those stiffnesses and magnon speeds that we would give as values by a median 3%, and one in ten by over 14%, and it reversed the order's stability against small turns in 9 of the metals.", "The remaining notes are on the crystal's structure and ground state.", "The magnetic order is undecided, since the lowest states are too close to rank with confidence. DFT often gives a metal weak moments that the real one lacks, so this one's may not be real."]}, "run_times": {"this_property": ["r²SCAN single point (8 atoms, 96 k-points, spin-polarised, light settings): 18 s on 4 vCPUs (AMD EPYC).", "r²SCAN single point with exchange couplings (8 atoms, 864 k-points, spin-polarised): 11 min on 16 vCPUs (Intel Xeon).", "UppASD, classical Heisenberg Monte Carlo temperature scan with the model's ground state and spin waves (1 spin and 203 couplings per cell, supercells of some thousands of spins): 4.2 min on 2 vCPUs (AMD EPYC).", "Together these used 3.0 vCPU-hours."]}}